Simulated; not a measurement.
{"formula": "NbSbO4", "space_group": "Pna2_1", "property": "point defect", "of": {"defect": "W on Nb's site"}, "method": {"name": "HSE06 supercell at one k-point, with the atoms held where r²SCAN left them after a search in PBEsol, and corrected for its size", "program": "VASP 6.6.1, with our DFT code for the band gap and the permittivities, and pydefect 0.10.1 for the correction"}, "notes": ["Charges from +1 to −1 were calculated, in a supercell of 96 atoms whose images lie 11.1 Å apart. There, at one mean-value k-point, away from Γ, VASP relaxed eleven defect structures with PBEsol, and then, with r²SCAN, the best at each charge that the defect held. A relaxation stops, often at its first step in the second functional, once it is predicted to gain under 4 meV more in the first or 8 meV in the second, and that gain is counted. One that runs out of steps may have up to 50 meV left. The size correction (after Kumagai and Oba) uses a static permittivity of 28 to 127 by axis.", "Where W has a partly filled d or f shell, its levels are less sure, since its structures and spins come from semilocal functionals, and a hybrid too can misplace such a shell.", "Each charge's spin was chosen at a k-point that splits degenerate levels, and in PBEsol unless another came close there, so a higher one may be the true one. Only the nearest neighbours are listed, so longer bonds may be left out.", "In such a compound of Nb, HSE06's gap may be too wide as well as too narrow, and the levels' depths err with it.", "The remaining notes are on the crystal's structure and ground state.", "The gap in r²SCAN is typically 20 to 30% too narrow, by our tests."], "caution": "Some of these results are doubtful; see the notes after them.", "values": {"host_band_gap_eV": 3.73, "stable_charges": [1, 0, -1], "transition_levels": [{"charges": "+1/0", "above_valence_band_eV": 2.87, "below_conduction_band_eV": 0.86}, {"charges": "0/-1", "above_valence_band_eV": 3.28, "below_conduction_band_eV": 0.45}]}, "structure": {"cell": {"a": 5.567, "b": 4.93, "c": 11.915}, "sites": [["Nb", "4a", 0.1066, 0.014, 0], ["Sb", "4a", 0.0405, 0.4521, 0.253], ["O", "4a", 0.0768, 0.7025, 0.4361], ["O", "4a", 0.138, 0.2188, 0.5373], ["O", "4a", 0.1474, 0.8343, 0.8359], ["O", "4a", 0.1729, 0.1667, 0.1462]], "relaxed_in": "r²SCAN", "starting_structure": "a measured one from the Crystallography Open Database"}, "ground_state": {"method": "r²SCAN", "program": "our DFT code", "energy_above_hull_meV_per_atom": 0, "magnetic_order": "none"}, "notes_on_the_results": {"notes": ["VASP then ran HSE06 on three of the defect's structures and on the perfect cell, with the atoms held. Those are the states that were stable in r²SCAN or might become so, with any other spin that lay lowest in PBEsol but that neither of the two could hold, and the hybrid hasn't tested any other charge. The valence-band top is the perfect cell's highest level, moved by r²SCAN's step from its k-point to the true top, and the gap of 3.7 eV is HSE06's by our DFT code. These values leave out spin–orbit coupling, which narrows the ground state's gap by 0.02 eV.", "As the Fermi level rises through the gap, the defect's charge goes from +1 to 0, then −1. (+1/0) lies 2.87 eV above the valence-band top and 0.86 eV below the conduction-band bottom. (0/−1) lies 3.28 eV above the valence-band top and 0.45 eV below the conduction-band bottom.", "Counting from the valence-band top, the study from r²SCAN's energies, in the same gap, has (+1/0) at 2.90 eV; (0/−1) at 3.11 eV. Not all of that study's levels are settled.", "At a charge of +1, it has 6 O at 1.80 to 2.11 Å, where Nb had 6 O at 1.84 to 2.16 Å. At a charge of 0, with one unpaired electron and 67% of the atoms' spin on one W, it has 6 O at 1.79 to 2.12 Å, where Nb had 6 O at 1.84 to 2.16 Å. At a charge of −1, with two unpaired electrons and 43% of the atoms' spin on one W, it has 6 O at 1.84 to 2.12 Å, where Nb had 6 O at 1.84 to 2.16 Å.", "At a charge of −1, HSE06 leaves a force of 1.0 eV/Å, net of any in the perfect cell, on an atom, so that state might gain up to some tenths of an eV by relaxing."], "on_the_method": {"known_error": "Twenty donors' levels were 0.13 eV from measured ones on average, but the eight deeper than 0.1 eV were 0.3 off and the worst 1.2."}}, "run_times": {"this_property": ["Our DFT code, r²SCAN single point (24 atoms, 24 k-points): 15 s on 4 vCPUs (AMD EPYC).", "Our DFT code, HSE06 single point (24 atoms, 24 k-points): 84 s on 16 vCPUs (AMD EPYC).", "Our DFT code, HSE06 single point with band energies (24 atoms, 24 k-points, bands at 1 k-point): 95 s on 16 vCPUs (AMD EPYC).", "Our DFT code, r²SCAN single point with band energies (24 atoms, 64 k-points, bands at 4 k-points): 27 s on 4 vCPUs (AMD EPYC).", "Our DFT code, r²SCAN DFPT Γ-point phonons, permittivity and Born charges with their ground state (24 atoms, 24 k-points, further k-points of its own for the field's response): 3.2 min on 16 vCPUs (Intel Xeon).", "Our DFT code, r²SCAN DFPT Γ-point phonons with their ground state (24 atoms, 120 k-points): 7.3 min on 16 vCPUs (Intel Xeon).", "pydefect, finite-size charge corrections, 13 runs: 2 to 3 s each on 4 vCPUs (AMD EPYC), summing to 31 s.", "Its runs, timed or not, include those on the perfect crystal, and the semilocal search for the defect's structures."]}}